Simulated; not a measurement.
{"formula": "WFe3Si2", "space_group": "P4/mmm", "property": "magnetic moments under pressure", "method": {"name": "r²SCAN, from cells of slightly less and more volume with the shape and atoms relaxed, at 0 K", "program": "dft", "known_error": "In our tests of r²SCAN on three strongly magnetic metals, the net moment's fall with pressure was within 12% of the measured one in two of them, but three times too small in YFe₂, and in 29 crystals whose d ln m/d ln V was 1 or more, another meta-GGA found no magnetic order in half, and typically differed by a factor of two in the rest."}, "notes": ["The values leave out spin–orbit coupling.", "The remaining notes are on the crystal's structure and ground state.", "r²SCAN puts the magnetic metals Cr, Fe and Co too low in energy beside many of their compounds, so one that has been made can seem unstable, most of all where that element is among its competing phases.", "r²SCAN can give a metal moments that are too large, or that the real one lacks, and can choose the wrong order."], "values": {"log_moment_slope_with_log_volume": 7.85, "hydrostatic_bulk_modulus_GPa": 222}, "structure": {"cell": {"a": 2.739, "c": 8.962}, "sites": [["W", "1a", 0, 0, 0], ["Fe", "1d", 0.5, 0.5, 0.5], ["Fe", "2h", 0.5, 0.5, 0.1971], ["Si", "2g", 0, 0, 0.3458]], "relaxed_in": "r²SCAN", "starting_structure": "a calculated one from the Alexandria database"}, "ground_state": {"method": "r²SCAN", "program": "dft", "energy_above_hull_meV_per_atom": 138, "magnetic_order": "antiferromagnetic"}, "notes_on_the_results": {"notes": ["With 2% less and more volume (steps of 0.02 in ln V), and the shape and atoms relaxed, in the same magnetic order, the pressure changes by +4.64 and −4.22 GPa, which is a bulk modulus of 222 GPa. Each 1% of volume changes a by 0.38% and c by 0.24%.", "The integral of the spin density's size, which is 0.40 μB per atom, changes by −16.58% when squeezed and by +14.82% when stretched, so d ln m/d ln V is 7.85."]}, "run_times": {"this_property": ["r²SCAN relaxation in a fixed cell, 5 runs (12 atoms, 675 k-points, spin-polarised): from 20 s (3 steps) to 45 s (4 steps) on 16 vCPUs, summing to 2.3 min."]}}